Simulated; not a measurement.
{"formula": "Ca3Au4Sb2", "space_group": "C2/m", "property": "orbital make-up of the electronic states", "method": {"name": "r²SCAN, with Löwdin's projections of the states", "program": "our DFT code", "known_error": "In our tests on 61 crystals, our DFT code and VASP agreed within 0.05 eV on a centre and 1 point on a share nine times in ten, but another choice of orbitals often changes a share by 10 to 60% of itself, and typically moves a centre by 0.1 eV, or by 0.3 for an early metal's d and 0.7 for a metal's p."}, "notes": ["Our DFT code projects the states on free atoms' orbitals, made orthogonal by Löwdin's method, and our own script averages over energy, so counts and shares are approximate.", "A shell's centre is the mean energy of the middle 80% of its filled states, over all its element's atoms, and its marks are the means around their 10% and 90% points. Its count includes its share of the bonds, so a formally empty shell has one too.", "Energies are from the Fermi level, and states are counted down to −12 eV, or −17 for Sb 5s and Sb 5p. A shell may have gaps between its marks, so its centre is a mean and needn't be a level. Weight in a distant band can pull a mark far out, and the centre too.", "Densities of states are of both spins, and are converged to about 5%, except beside narrow peaks and in dips. Those at the Fermi level are averaged over about 0.1 eV, so beside a steep edge they take in its tail.", "The rest of the states lies in shells that aren't named, such as most elements' outer s, or in no orbital, as between the atoms. Most metals' empty p shells aren't projected on, so their neighbours' counts and shares take in part of that weight.", "The empty d shell of Ca is projected on for the shares, and not for the counts.", "The d shell of Ca is wide enough to take in part of the neighbours' states, so its weight at the Fermi level can be too high.", "These states are calculated without spin–orbit coupling, which would split Au 5d and Sb 5p."], "structure": {"cell": {"a": 11.281, "b": 4.608, "c": 9.093, "beta": 111.33}, "sites": [["Ca", "2a", 0, 0, 0], ["Ca", "4i", 0.3382, 0, 0.3308], ["Au", "4i", 0.0549, 0, 0.3907], ["Au", "4i", 0.2791, 0, 0.9437], ["Sb", "4i", 0.3884, 0, 0.7218]], "relaxed_in": "r²SCAN", "starting_structure": "a calculated one from the Alexandria database"}, "values": {"filled_shells": {"Au 5d": {"electrons_per_atom": 9.8, "centre_eV": -4.39, "lower_mark_eV": -5.6, "upper_mark_eV": -3.0}, "Sb 5s": {"electrons_per_atom": 1.8, "centre_eV": -9.39, "lower_mark_eV": -10.3, "upper_mark_eV": -3.3}, "Sb 5p": {"electrons_per_atom": 4.4, "centre_eV": -2.56, "lower_mark_eV": -5.6, "upper_mark_eV": -0.4}}, "states_at_the_fermi_level_per_eV_per_atom": 0.23, "mean_states_per_eV_per_atom_in_ranges_from_the_fermi_level": {"−1.5 to 0 eV": 0.5, "−0.3 to 0 eV": 0.32, "0 to 0.3 eV": 0.18, "0 to 1.5 eV": 0.21}, "shares_at_the_fermi_level_percent": {"Sb 5p": 35, "Ca 3d": 25, "Au 5d": 15, "Sb 5s": 1, "the rest": 25}, "states_at_the_fermi_level_per_eV_per_atom_of_its_element": {"Ca 3d": 0.17, "Au 5d": 0.075, "Sb 5s": 0.013, "Sb 5p": 0.36}}, "ground_state": {"method": "r²SCAN", "program": "our DFT code", "energy_above_hull_meV_per_atom": 23, "magnetic_order": "none"}, "notes_on_the_results": {"notes": ["Within 1.5 eV of the Fermi level the density of states, per eV and atom and averaged over about 0.1 eV, is highest (0.60) at −1.35 eV. It stays above half of that from −2.98 to −0.12 eV, which reaches beyond those 1.5 eV. Within 1.5 eV of the Fermi level it is lowest (0.14) at +0.40 eV."]}, "run_times": {"this_property": ["Our DFT code, r²SCAN single point with density of states, 2 runs (9 atoms, 9×9×9 k-mesh, 16×16×16 k-mesh for the density of states): 81 to 85 s each on 16 vCPUs (AMD EPYC).", "Of these, the runs added for the analysis of the shells (methods run: r²SCAN) used 23 vCPU-minutes.", "Of these, the runs added for the analysis of the Fermi level (methods run: r²SCAN) used 22 vCPU-minutes.", "A calculation may also rest on runs that weren't added for it."]}}